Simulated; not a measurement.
{"formula": "MgSiO3", "space_group": "C2/c", "property": "point defect", "of": {"defect": "P on Si's site"}, "method": {"name": "HSE06 supercell at one k-point, with the atoms held where r²SCAN left them after a search in PBEsol, and corrected for its size", "program": "VASP 6.6.1, with our DFT code for the band gap and the permittivities, and pydefect 0.10.1 for the correction", "known_error": "Twenty donors' levels were 0.13 eV from measured ones on average, but the eight deeper than 0.1 eV were 0.3 off and the worst 1.2."}, "notes": ["Charges from +1 to −1 were calculated, in a supercell of 80 atoms whose images lie 10.1 Å apart. There, at one mean-value k-point, away from Γ, VASP relaxed twelve defect structures with PBEsol, and then, with r²SCAN, the best at each charge that the defect held. A relaxation stops, often at its first step in the second functional, once it is predicted to gain under 4 meV more in the first or 8 meV in the second, and that gain is counted. One that runs out of steps may have up to 50 meV left. The size correction (after Kumagai and Oba) uses a static permittivity of 6.0 to 7.0 by axis.", "Only the nearest neighbours are listed, so longer bonds may be left out.", "The remaining notes are on the crystal's structure and ground state.", "The gap in r²SCAN is typically 20 to 30% too narrow, by our tests."], "caution": "Some of these results are doubtful; see the notes after them.", "structure": {"cell": {"a": 10.064, "b": 8.719, "c": 5.309, "beta": 112.5}, "sites": [["Mg", "4e", 0, 0.0976, 0.25], ["Mg", "4e", 0, 0.7378, 0.25], ["Si", "8f", 0.2081, 0.4097, 0.2039], ["O", "8f", 0.1183, 0.0931, 0.6647], ["O", "8f", 0.1222, 0.2521, 0.1579], ["O", "8f", 0.1513, 0.4709, 0.8827]], "relaxed_in": "r²SCAN", "starting_structure": "a calculated one from the Materials Project"}, "values": {"host_band_gap_eV": 6.58, "stable_charges": [1, -1], "transition_levels": [{"charges": "+1/-1", "above_valence_band_eV": 5.06, "below_conduction_band_eV": 1.52}]}, "ground_state": {"method": "r²SCAN", "program": "our DFT code", "energy_above_hull_meV_per_atom": 7, "magnetic_order": "none"}, "notes_on_the_results": {"notes": ["VASP then ran HSE06 on three of the defect's structures and on the perfect cell, with the atoms held. Those are the states that were stable in r²SCAN or might become so, and the hybrid hasn't tested any other charge. The valence-band top is the perfect cell's highest level, moved by r²SCAN's step from its k-point to the true top, and the gap of 6.6 eV is HSE06's by our DFT code.", "As the Fermi level rises through the gap, the defect's charge goes from +1 to −1. (+1/−1) lies 5.06 eV above the valence-band top and 1.52 eV below the conduction-band bottom. It takes more than one electron at once (negative U), and there the charge 0 lies 0.82 eV higher.", "Counting from the valence-band top, the study from r²SCAN's energies, in the same gap, has (+1/−1) at 5.02 eV.", "At a charge of +1, it has 4 O at 1.51 to 1.58 Å, where Si had 4 O at 1.59 to 1.67 Å. At a charge of −1, it has 3 O at 1.58 to 1.65 Å, where Si had 4 O at 1.59 to 1.67 Å (of which 1 O is now 2.66 Å away), and lies 0.3 Å off the site, and one O atom has moved 1.4 Å away from the defect's site.", "At a charge of +1 at least one starting structure didn't settle, or rearranged the whole cell, and is left out.", "HSE06 often makes so wide a gap too narrow, by a few tenths of an eV or, in the widest, by over 2 eV, so levels may lie further from one edge or both than is given, and one just inside the true gap may be missed.", "The remaining notes are on the crystal's structure and ground state.", "The crystal lies 7 meV per atom above another structure of this formula, a measured one (COD 1548551) in space group P2_1/c."]}, "run_times": {"this_property": ["Our DFT code, r²SCAN single point (20 atoms, 45 k-points): 10 s on 4 vCPUs (AMD EPYC 7R43).", "Our DFT code, HSE06 single point with band energies (20 atoms, 30 k-points, bands at 1 k-point): 41 s on 16 vCPUs (AMD EPYC).", "Our DFT code, r²SCAN single point with band energies (20 atoms, 100 k-points, bands at 4 k-points): 12 s on 4 vCPUs (AMD EPYC).", "Our DFT code, r²SCAN DFPT Γ-point phonons, permittivity and Born charges with their ground state (20 atoms, 45 k-points, further k-points of its own for the field's response): 2.0 min on 4 vCPUs (Intel Xeon Platinum 8488C).", "pydefect, finite-size charge corrections, 12 runs: 2 to 3 s each on 4 vCPUs, summing to 27 s.", "Its runs, timed or not, include those on the perfect crystal, and the semilocal search for the defect's structures."]}}